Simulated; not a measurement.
{"formula": "CrNiRhIr", "space_group": "Pmm2", "property": "Mössbauer parameters", "of": {"nucleus": "193Ir"}, "method": {"name": "r²SCAN", "program": "dft", "known_error": "These runs use the DFT code's usual PAW data, as the ground state did."}, "notes": ["The hyperfine field rests on the calculated magnetic order, leaves out its orbital and dipolar parts, which can be as large, and isn't given as a value. It has hardly been tested at this nucleus, and may be several times off.", "Spin–orbit coupling is left out, which can move the gradients at and beside Ir. In our tests it moved some heavy elements' by next to nothing, and Bi's in Bi₂Se₃ by over half.", "The gradients are those of the magnetic state, whose order, uneven filling of the orbitals or slight distortion can give a site a gradient or an asymmetry that the structure's symmetry forbids.", "The remaining notes are on the crystal's structure and ground state.", "r²SCAN puts the magnetic metals Cr, Fe and Co too low in energy beside many of their compounds, so one that has been made can seem unstable, most of all where that element is among its competing phases.", "r²SCAN can give a metal moments that are too large, or that the real one lacks, and can choose the wrong order."], "caution": "The crystal's structure or ground state is in some doubt; see the notes after the results.", "values": {"sites": {"Ir": {"isomer_shift_mm_per_s": 1.08, "quadrupole_splitting_mm_per_s": 1.61, "Vzz_1e21_V_per_m2": 10.3, "asymmetry": 0.26, "Vzz_axis": "along b", "contact_hyperfine_field_T": null}}}, "structure": {"cell": {"a": 2.706, "b": 3.564, "c": 5.349}, "sites": [["Cr", "1a", 0, 0, 0], ["Ni", "1a", 0, 0, 0.4957], ["Rh", "1d", 0.5, 0.5, 0.7412], ["Ir", "1d", 0.5, 0.5, 0.2485]], "relaxed_in": "r²SCAN", "starting_structure": "a calculated one from the Alexandria database"}, "ground_state": {"method": "r²SCAN", "program": "dft", "energy_above_hull_meV_per_atom": 77, "magnetic_order": "ferrimagnetic", "kind_of_order_is_decided_in_this_method": false}, "notes_on_the_results": {"notes": ["The parameters are for atoms at rest. Velocities are for the γ ray of 73 keV. The splitting has the sign of eQVzz, for the ground level's tabulated quadrupole moment Q of +751 mb (Stone, IAEA, INDC(NDS)-0833, 2021).", "At Ir the calculation gives a contact hyperfine field of −56.2 T, counted as positive along the crystal's net spin moment.", "By Löwdin's projections in the DFT code, Ir's d orbitals hold 7.95 electrons, and dxy + dx²−y² − (dxz + dyz)/2 − dz² is −0.07, with z along the axis of Vzz. These counts move charge from anions to cations, so they compare only between sites with like neighbours, and to about 0.03 electron. A positive imbalance makes Vzz more positive, but uneven p orbitals, which aren't counted, often outweigh it.", "The isomer shift is against Ir metal, from the density at the nucleus by a straight line that is fitted to the measured shifts of 7 sites. So few sites make the known error itself unsure, and five of them are complex ions, which we calculated in salts of our own choice.", "The remaining notes are on the crystal's structure and ground state.", "The magnetic order is undecided, since the lowest states are too close to rank with confidence."]}, "run_times": {"this_property": ["r²SCAN single point with electric field gradients (4 atoms, 19,140 k-points, spin-polarised): 4.7 min on 16 vCPUs (Intel Xeon).", "r²SCAN single point with electric field gradients on a coarser k-mesh as a check (4 atoms, 7,392 k-points, spin-polarised): 59 s on 16 vCPUs (Intel Xeon).", "r²SCAN single point (4 atoms, 4,608 k-points, spin-polarised): 69 s on 16 vCPUs (Intel Xeon).", "Together these used 1.8 vCPU-hours."]}}